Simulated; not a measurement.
{"material": "RhSb on ZnO(000-1)", "family": "contacts to zinc oxide and gallium oxide", "design": {"semiconductor": "ZnO", "face": "(000-1)", "contact": "RhSb"}, "name": "RhSb on ZnO(000-1)", "semiconductor": "ZnO", "semiconductor_face": "(000-1)", "contact": "RhSb", "contact_structure": "relaxed from COD 9009911", "contact_space_group": "Pnma", "spin": "none, so any magnetic order is left out", "terminating_element": null, "segregated_element": null, "method": "Periodic cells of alternating semiconductor and contact, each with two interfaces and its own orientation of the contact, which takes the strain. The learned potential PET-MAD chose each cell's endings and arrangement. Our DFT code then relaxed all but the semiconductor's middle in r²SCAN (PAW, 480 eV). A barrier joins r²SCAN's Fermi level to the bulk's HSE06 band edges through the electrostatic potential in that middle, with spin–orbit coupling in the valence edge. It is the named face's, and the interface energy is the mean of that face's and the opposite one's. The interface energy is against the bulk semiconductor and the strained contact, whose strain energy is the learned potential's, at the chemical potentials given, which are in the middle of any range that is left free, and against the pure element for any added atoms. That with no reservoir has each cell at the potentials that favour it least, of those that the two crystals allow. A relaxation has settled once its forces are under 0.12 eV/Å and the next step promises under 0.03 eV, or once they are under 0.35 eV/Å and two steps have gained under 0.03 eV.", "check_against_measurements": {"summary": "This method failed its comparison with measurements on such contacts. Against published electron barriers of 28 contacts on ZnO and β-Ga₂O₃, it was 0.57 eV off (root mean square), and 0.28 eV too low on average. The difference between two contacts was 0.75 eV off, which is worse than the 0.25 eV of predicting none, as it makes barriers vary with the metal far more than measured ones do. Compounds and interface energies are unchecked. That comparison came before the search was made to favour stoichiometric faces, and a rerun of most of its cases was still worse than predicting none. The calculated gaps of ZnO and β-Ga₂O₃ are only 2.50 and 4.19 eV, against a measured 3.35 (as quoted in Allen's thesis, University of Canterbury, 2008) and 4.88 (as quoted by Mock et al., Physical Review B 96, 245205, 2017), so hole barriers are probably too low. So these values are this method's, and aren't known to be a real contact's.", "properties": {}}, "notes": ["on this polar face the barrier is rough, as the potential's slope in the semiconductor's middle is followed in a straight line to the face", "every interface is clean and at 0 K; the search lets the outer 3 to 4 Å of each crystal mix, which for a reactive metal can take up most or all of the contact, as that may be only 11 Å thick", "the search is short and can miss the lowest arrangement, and the barriers have no image lowering or band bending", "the k-mesh is shifted to leave out the zone's centre, so states at a band's very edge aren't sampled; a negative barrier means that the Fermi level lies in the band, and its size is rough", "VASP supplied the band edges' small steps from the k-mesh to the true extrema, and the spin–orbit shift", "in choosing the cells, any more or less O than a stoichiometric face has was priced at whichever end of the semiconductor's range of chemical potentials favours it least", "the search could add or remove outer atoms, so the element that meets the contact needn't be the one that usually ends this face"], "caution": "Some of these results are doubtful; see the notes after them.", "electron_barrier_eV": 0.67, "hole_barrier_eV": 1.83, "hse06_band_gap_eV": 2.5, "interface_energy_J_per_m2": 1.37, "interface_energy_with_no_reservoir_J_per_m2": 1.54, "values_are": "means over the cells", "cells_without_a_result": 0, "barrier_standard_error_eV": 0.56, "barrier_standard_error_is": "from these cells' scatter", "chemical_potentials_against_the_elements_eV": {"Zn": -1.64, "O": -1.64, "Rh": -0.52, "Sb": -0.52}, "cells": [{"contact_face": "(100)", "contact_strains_percent": [1.3, -3.7], "area_angstrom2": 72.7, "formula": "O72Rh30Sb36Zn72", "electron_barrier_eV": 1.23, "hole_barrier_eV": 1.27, "interface_energy_J_per_m2": 1.44, "rough_electron_barrier_at_the_opposite_face_eV": -0.7, "k_mesh": [4, 2, 1], "largest_force_eV_per_angstrom": 0.115, "relaxation_settled": true, "thickest_mixed_layer_angstrom": 0.0, "contact_atoms": 66, "contact_atoms_over_3.6_angstrom_from_the_semiconductors": 54, "structure_from_the_learned_potential": {"lattice_angstrom": [[6.478, 0.0, 0.0], [0.0, 11.219, 0.0], [-1.206, -0.983, 41.625]], "species": ["Sb", "Sb", "Sb", "Rh", "Rh", "Rh", "Rh", "Rh", "Rh", "Sb", "Sb", "Sb", "Sb", "Sb", "Sb", "Zn", "Zn", "Zn", "Zn", "Zn", "Zn", "O", "O", "Zn", "O", "O", "O", "Zn", "O", "O", "O", "Zn", "Zn", "Zn", "Zn", "Zn", "Zn", "Zn", "Zn", "O", "O", "O", "O", "O", "O", "O", "O", "Zn", "Zn", "Zn", "Zn", "Zn", "Zn", "Zn", "Zn", "O", "O", "O", "O", "O", "O", "O", "O", "Zn", "Zn", "Zn", "Zn", "Zn", "Zn", "Zn", "Zn", "O", "O", "O", "O", "O", "O", "O", "O", "Zn", "Zn", "Zn", "Zn", "Zn", "Zn", "Zn", "Zn", "O", "O", "O", "O", "O", "O", "O", "O", "Zn", "Zn", "Zn", "Zn", "Zn", "Zn", "Zn", "Zn", "O", "O", "O", "O", "O", "O", "O", "O", "Zn", "Zn", "Zn", "Zn", "Zn", "Zn", "Zn", "Zn", "O", "O", "O", "O", "O", "O", "O", "O", "Zn", "Zn", "Zn", "Zn", "Zn", "Zn", "Zn", "Zn", "O", "O", "O", "O", "O", "O", "O", "O", "Zn", "Zn", "Zn", "Zn", "Zn", "Zn", "Zn", "Zn", "O", "O", "O", "O", "O", "O", "O", "O", "Sb", "Sb", "Sb", "Sb", "Sb", "Sb", "Rh", "Rh", "Rh", "Rh", "Rh", "Rh", "Sb", "Sb", "Sb", "Sb", "Sb", "Sb", "Rh", "Rh", "Rh", "Rh", "Rh", "Rh", "Sb", "Sb", "Sb", "Sb", "Sb", "Sb", "Rh", "Rh", "Rh", "Rh", "Rh", "Rh", "Sb", "Sb", "Sb", "Sb", "Sb", "Sb", "Rh", "Rh", "Rh", "Rh", "Rh", "Rh", "Sb", "Sb", "Sb"], "cartesian_positions_angstrom": [[0.526, 6.579, -16.112], [0.524, 10.296, -16.104], [0.52, 2.84, -16.106], [4.573, 6.542, -14.985], [4.569, 10.337, -14.952], [1.956, 0.961, -14.931], [1.96, 4.717, -14.894], [4.632, 2.835, -14.792], [1.904, 8.431, -14.743], [6.026, 0.893, -13.572], [6.005, 4.79, -13.573], [5.814, 8.424, -13.58], [2.588, 2.81, -13.213], [2.701, 10.4, -13.191], [2.773, 6.505, -13.177], [6.454, 0.09, -10.897], [6.431, 5.557, -10.885], [4.96, 8.41, -10.882], [1.669, 2.812, -10.723], [3.2, 11.164, -10.698], [3.21, 5.688, -10.681], [0.035, 9.452, -10.17], [4.891, 6.564, -10.147], [4.837, 2.819, -10.49], [1.598, 0.941, -10.117], [4.804, 0.924, -10.123], [0.032, 3.711, -10.118], [1.637, 8.417, -10.483], [3.332, 9.266, -10.095], [1.506, 6.529, -10.086], [3.252, 3.832, -10.048], [4.875, 6.56, -8.14], [1.61, 0.936, -8.114], [6.473, 9.39, -8.136], [0.021, 3.745, -8.091], [4.848, 0.92, -8.093], [1.583, 6.534, -8.072], [3.282, 9.333, -8.079], [3.234, 3.778, -8.036], [1.616, 8.431, -7.556], [4.863, 2.804, -7.542], [3.227, 11.211, -7.527], [3.242, 5.658, -7.515], [1.629, 2.803, -7.509], [4.901, 8.415, -7.512], [-0.006, 0.017, -7.51], [6.455, 5.598, -7.496], [-0.007, 5.609, -5.499], [1.618, 8.422, -5.537], [-0.001, 0.003, -5.51], [1.621, 2.803, -5.504], [3.24, 5.627, -5.508], [4.87, 8.416, -5.512], [3.235, -0.003, -5.518], [4.86, 2.804, -5.522], [4.859, 6.552, -4.914], [6.486, 9.355, -4.922], [4.853, 0.938, -4.926], [6.477, 3.737, -4.921], [1.614, 6.556, -4.927], [3.241, 9.346, -4.931], [1.621, 0.935, -4.92], [3.243, 3.749, -4.93], [4.858, 6.545, -2.929], [6.478, 9.35, -2.929], [4.858, 0.935, -2.929], [6.478, 3.74, -2.929], [1.619, 6.545, -2.929], [3.239, 9.35, -2.929], [1.619, 0.935, -2.929], [3.239, 3.74, -2.929], [0.0, 5.61, -2.296], [1.619, 8.415, -2.296], [0.0, 0.0, -2.296], [1.619, 2.805, -2.296], [3.239, 5.61, -2.296], [4.858, 8.415, -2.296], [3.239, 0.0, -2.296], [4.858, 2.805, -2.296], [0.0, 5.61, -0.316], [1.619, 8.415, -0.316], [0.0, 0.0, -0.316], [1.619, 2.805, -0.316], [3.239, 5.61, -0.316], [4.858, 8.415, -0.316], [3.239, 0.0, -0.316], [4.858, 2.805, -0.316], [4.858, 6.545, 0.316], [6.478, 9.35, 0.316], [4.858, 0.935, 0.316], [6.478, 3.74, 0.316], [1.619, 6.545, 0.316], [3.239, 9.35, 0.316], [1.619, 0.935, 0.316], [3.239, 3.74, 0.316], [4.858, 6.545, 2.296], [6.478, 9.35, 2.296], [4.858, 0.935, 2.296], [6.478, 3.74, 2.296], [1.619, 6.545, 2.296], [3.239, 9.35, 2.296], [1.619, 0.935, 2.296], [3.239, 3.74, 2.296], [0.0, 5.61, 2.929], [1.619, 8.415, 2.929], [0.0, 0.0, 2.929], [1.619, 2.805, 2.929], [3.239, 5.61, 2.929], [4.858, 8.415, 2.929], [3.239, 0.0, 2.929], [4.858, 2.805, 2.929], [-0.005, 5.599, 4.911], [1.609, 8.406, 4.902], [-0.006, -0.005, 4.893], [1.611, 2.81, 4.906], [3.244, 5.607, 4.91], [4.849, 8.395, 4.906], [3.247, -0.006, 4.915], [4.866, 2.807, 4.91], [4.86, 6.534, 5.56], [6.468, 9.348, 5.52], [4.869, 0.938, 5.535], [6.479, 3.739, 5.57], [1.619, 6.538, 5.53], [3.23, 9.335, 5.519], [1.612, 0.933, 5.506], [3.238, 3.735, 5.531], [-0.036, 9.358, 7.484], [3.24, 3.716, 7.502], [1.596, 0.916, 7.469], [1.609, 6.526, 7.501], [6.48, 3.751, 7.564], [4.895, 0.954, 7.513], [3.215, 9.306, 7.496], [4.879, 6.53, 7.55], [3.242, -0.006, 7.995], [0.022, 5.616, 8.193], [3.226, 5.586, 8.142], [4.851, 8.417, 8.133], [4.849, 2.813, 8.166], [1.566, 8.402, 8.122], [1.632, 2.766, 8.146], [0.016, 11.202, 8.198], [3.336, 11.171, 9.926], [3.286, 5.627, 10.089], [4.918, 2.783, 10.169], [1.553, 2.714, 10.1], [1.521, 8.477, 10.074], [4.769, 8.402, 10.129], [0.006, 5.602, 10.214], [-0.023, 11.214, 10.191], [3.155, 9.363, 10.568], [4.835, 0.917, 10.644], [4.862, 6.562, 10.668], [6.516, 3.729, 10.662], [1.689, 0.842, 10.817], [1.695, 6.609, 10.858], [3.187, 3.73, 10.848], [-0.079, 9.344, 10.964], [2.599, 7.354, 12.709], [2.552, 11.307, 12.694], [2.631, 3.732, 12.854], [5.931, 9.335, 13.119], [5.802, 1.889, 13.27], [5.826, 5.561, 13.296], [3.31, 5.585, 14.49], [3.296, 1.85, 14.476], [3.304, 9.345, 14.425], [0.764, 7.475, 14.494], [0.745, 11.211, 14.489], [0.739, 3.713, 14.63], [4.778, 3.714, 15.755], [4.761, -0.04, 15.68], [4.762, 7.491, 15.678], [1.481, 5.617, 16.382], [1.515, 9.337, 16.323], [1.485, 1.821, 16.391], [3.994, 5.626, 17.51], [3.996, 9.332, 17.526], [3.996, 1.815, 17.512], [0.082, 7.494, 17.585], [0.081, -0.049, 17.594], [0.108, 3.722, 17.643], [2.58, 7.475, 18.783], [2.582, 11.183, 18.789], [2.606, 3.721, 18.781], [5.822, 5.605, 19.394], [5.812, 9.328, 19.412], [5.824, 1.839, 19.4], [3.321, 5.597, 20.577], [3.313, 9.325, 20.598], [3.327, 1.846, 20.572], [0.76, 7.462, 20.658], [0.76, -0.026, 20.662], [0.766, 3.729, 20.657], [4.742, 7.457, 21.844], [4.735, 11.192, 21.847], [4.74, 3.725, 21.832], [1.496, 5.59, 22.457], [1.492, 9.326, 22.47], [1.496, 1.85, 22.442], [3.982, 5.599, 23.626], [3.984, 9.311, 23.639], [3.996, 1.854, 23.632], [0.086, 7.457, 23.74], [0.093, -0.013, 23.716], [0.09, 3.714, 23.715], [2.556, 7.459, 24.918], [2.616, 11.22, 24.872], [2.602, 3.693, 24.872]]}, "structure_relaxed_in_r2scan": {"lattice_angstrom": [[6.478, 0.0, 0.0], [0.0, 11.219, 0.0], [-1.174, -0.976, 41.628]], "species": ["Sb", "Sb", "Sb", "Rh", "Rh", "Rh", "Rh", "Rh", "Rh", "Sb", "Sb", "Sb", "Sb", "Sb", "Sb", "Zn", "Zn", "Zn", "Zn", "Zn", "Zn", "O", "O", "Zn", "O", "O", "O", "Zn", "O", "O", "O", "Zn", "Zn", "Zn", "Zn", "Zn", "Zn", "Zn", "Zn", "O", "O", "O", "O", "O", "O", "O", "O", "Zn", "Zn", "Zn", "Zn", "Zn", "Zn", "Zn", "Zn", "O", "O", "O", "O", "O", "O", "O", "O", "Zn", "Zn", "Zn", "Zn", "Zn", "Zn", "Zn", "Zn", "O", "O", "O", "O", "O", "O", "O", "O", "Zn", "Zn", "Zn", "Zn", "Zn", "Zn", "Zn", "Zn", "O", "O", "O", "O", "O", "O", "O", "O", "Zn", "Zn", "Zn", "Zn", "Zn", "Zn", "Zn", "Zn", "O", "O", "O", "O", "O", "O", "O", "O", "Zn", "Zn", "Zn", "Zn", "Zn", "Zn", "Zn", "Zn", "O", "O", "O", "O", "O", "O", "O", "O", "Zn", "Zn", "Zn", "Zn", "Zn", "Zn", "Zn", "Zn", "O", "O", "O", "O", "O", "O", "O", "O", "Zn", "Zn", "Zn", "Zn", "Zn", "Zn", "Zn", "Zn", "O", "O", "O", "O", "O", "O", "O", "O", "Sb", "Sb", "Sb", "Sb", "Sb", "Sb", "Rh", "Rh", "Rh", "Rh", "Rh", "Rh", "Sb", "Sb", "Sb", "Sb", "Sb", "Sb", "Rh", "Rh", "Rh", "Rh", "Rh", "Rh", "Sb", "Sb", "Sb", "Sb", "Sb", "Sb", "Rh", "Rh", "Rh", "Rh", "Rh", "Rh", "Sb", "Sb", "Sb", "Sb", "Sb", "Sb", "Rh", "Rh", "Rh", "Rh", "Rh", "Rh", "Sb", "Sb", "Sb"], "cartesian_positions_angstrom": [[0.528, 6.592, -16.114], [0.517, 10.284, -16.117], [0.5, 2.836, -16.109], [4.59, 6.535, -15.016], [4.576, 10.341, -14.984], [1.914, 0.953, -14.938], [1.918, 4.715, -14.908], [4.637, 2.823, -14.778], [1.826, 8.44, -14.71], [6.001, 0.881, -13.563], [5.982, 4.784, -13.565], [5.783, 8.427, -13.578], [2.56, 2.815, -13.245], [2.716, 10.405, -13.226], [2.782, 6.498, -13.218], [6.451, 0.09, -10.922], [6.414, 5.547, -10.918], [4.976, 8.398, -10.914], [1.665, 2.797, -10.76], [3.189, 11.164, -10.743], [3.215, 5.676, -10.744], [0.049, 9.446, -10.172], [4.882, 6.556, -10.143], [4.836, 2.81, -10.516], [1.592, 0.933, -10.105], [4.792, 0.919, -10.124], [0.029, 3.698, -10.121], [1.646, 8.409, -10.536], [3.337, 9.258, -10.112], [1.501, 6.521, -10.11], [3.254, 3.822, -10.063], [4.872, 6.555, -8.17], [1.605, 0.93, -8.133], [6.476, 9.387, -8.173], [0.021, 3.74, -8.123], [4.842, 0.911, -8.123], [1.579, 6.527, -8.122], [3.284, 9.323, -8.122], [3.232, 3.775, -8.074], [1.618, 8.422, -7.554], [4.86, 2.799, -7.535], [3.224, 11.199, -7.519], [3.235, 5.653, -7.512], [1.629, 2.801, -7.502], [4.903, 8.412, -7.509], [-0.013, 0.01, -7.501], [6.455, 5.593, -7.494], [-0.007, 5.61, -5.515], [1.619, 8.42, -5.556], [-0.004, 0.002, -5.52], [1.622, 2.804, -5.516], [3.238, 5.628, -5.526], [4.872, 8.416, -5.528], [3.234, -0.006, -5.531], [4.859, 2.804, -5.538], [4.857, 6.55, -4.907], [6.488, 9.352, -4.913], [4.85, 0.937, -4.917], [6.475, 3.735, -4.913], [1.613, 6.554, -4.918], [3.241, 9.342, -4.921], [1.62, 0.934, -4.912], [3.244, 3.75, -4.922], [4.858, 6.545, -2.929], [6.478, 9.35, -2.929], [4.858, 0.935, -2.929], [6.478, 3.74, -2.929], [1.619, 6.545, -2.929], [3.239, 9.35, -2.929], [1.619, 0.935, -2.929], [3.239, 3.74, -2.929], [0.0, 5.61, -2.296], [1.619, 8.415, -2.296], [0.0, 0.0, -2.296], [1.619, 2.805, -2.296], [3.239, 5.61, -2.296], [4.858, 8.415, -2.296], [3.239, 0.0, -2.296], [4.858, 2.805, -2.296], [0.0, 5.61, -0.316], [1.619, 8.415, -0.316], [0.0, 0.0, -0.316], [1.619, 2.805, -0.316], [3.239, 5.61, -0.316], [4.858, 8.415, -0.316], [3.239, 0.0, -0.316], [4.858, 2.805, -0.316], [4.858, 6.545, 0.316], [6.478, 9.35, 0.316], [4.858, 0.935, 0.316], [6.478, 3.74, 0.316], [1.619, 6.545, 0.316], [3.239, 9.35, 0.316], [1.619, 0.935, 0.316], [3.239, 3.74, 0.316], [4.858, 6.545, 2.296], [6.478, 9.35, 2.296], [4.858, 0.935, 2.296], [6.478, 3.74, 2.296], [1.619, 6.545, 2.296], [3.239, 9.35, 2.296], [1.619, 0.935, 2.296], [3.239, 3.74, 2.296], [0.0, 5.61, 2.929], [1.619, 8.415, 2.929], [0.0, 0.0, 2.929], [1.619, 2.805, 2.929], [3.239, 5.61, 2.929], [4.858, 8.415, 2.929], [3.239, 0.0, 2.929], [4.858, 2.805, 2.929], [-0.006, 5.6, 4.924], [1.616, 8.411, 4.916], [-0.006, -0.0, 4.905], [1.607, 2.812, 4.916], [3.246, 5.607, 4.918], [4.849, 8.399, 4.922], [3.248, -0.005, 4.932], [4.864, 2.809, 4.922], [4.858, 6.532, 5.548], [6.47, 9.351, 5.499], [4.869, 0.943, 5.529], [6.475, 3.737, 5.563], [1.621, 6.536, 5.509], [3.234, 9.339, 5.519], [1.612, 0.937, 5.494], [3.234, 3.735, 5.521], [-0.024, 9.359, 7.481], [3.228, 3.718, 7.505], [1.599, 0.924, 7.474], [1.617, 6.523, 7.494], [6.471, 3.745, 7.576], [4.894, 0.955, 7.529], [3.228, 9.317, 7.526], [4.876, 6.526, 7.557], [3.241, 0.008, 7.987], [0.026, 5.613, 8.152], [3.227, 5.582, 8.137], [4.868, 8.41, 8.099], [4.834, 2.819, 8.16], [1.576, 8.393, 8.081], [1.626, 2.774, 8.144], [0.018, 11.205, 8.162], [3.309, 11.208, 9.944], [3.269, 5.648, 10.102], [4.902, 2.789, 10.175], [1.528, 2.707, 10.114], [1.553, 8.437, 10.053], [4.819, 8.404, 10.117], [0.029, 5.616, 10.188], [0.001, 11.213, 10.18], [3.188, 9.356, 10.446], [4.853, 0.926, 10.608], [4.874, 6.549, 10.627], [6.493, 3.745, 10.624], [1.679, 0.867, 10.792], [1.68, 6.582, 10.822], [3.156, 3.734, 10.901], [-0.023, 9.338, 10.861], [2.662, 7.439, 12.745], [2.641, 11.233, 12.747], [2.712, 3.73, 12.899], [5.978, 9.33, 13.086], [5.825, 1.875, 13.267], [5.835, 5.581, 13.285], [3.303, 5.615, 14.525], [3.295, 1.835, 14.525], [3.209, 9.347, 14.633], [0.799, 7.46, 14.527], [0.784, 11.218, 14.519], [0.768, 3.717, 14.598], [4.793, 3.72, 15.733], [4.776, -0.06, 15.686], [4.776, 7.521, 15.678], [1.469, 5.621, 16.389], [1.414, 9.338, 16.396], [1.463, 1.823, 16.395], [3.994, 5.626, 17.547], [3.996, 9.334, 17.633], [3.991, 1.826, 17.552], [0.031, 7.462, 17.645], [0.024, -0.02, 17.66], [0.074, 3.728, 17.649], [2.579, 7.472, 18.787], [2.57, 11.192, 18.787], [2.596, 3.728, 18.764], [5.805, 5.588, 19.423], [5.813, 9.331, 19.451], [5.808, 1.86, 19.424], [3.298, 5.58, 20.584], [3.294, 9.338, 20.623], [3.308, 1.86, 20.558], [0.762, 7.447, 20.632], [0.764, -0.006, 20.664], [0.778, 3.726, 20.644], [4.717, 7.453, 21.858], [4.722, 11.205, 21.865], [4.729, 3.729, 21.861], [1.496, 5.596, 22.471], [1.482, 9.323, 22.477], [1.502, 1.86, 22.459], [3.996, 5.605, 23.666], [3.994, 9.315, 23.661], [4.011, 1.856, 23.646], [0.078, 7.46, 23.712], [0.088, -0.018, 23.71], [0.088, 3.726, 23.714], [2.551, 7.465, 24.931], [2.626, 11.228, 24.881], [2.617, 3.692, 24.883]]}}, {"contact_face": "(010)", "contact_strains_percent": [1.3, -6.5], "area_angstrom2": 36.3, "formula": "O36Rh16Sb16Zn36", "electron_barrier_eV": 0.11, "hole_barrier_eV": 2.38, "interface_energy_J_per_m2": 1.29, "rough_electron_barrier_at_the_opposite_face_eV": 0.42, "k_mesh": [6, 4, 1], "largest_force_eV_per_angstrom": 0.149, "relaxation_settled": true, "thickest_mixed_layer_angstrom": 0.0, "contact_atoms": 32, "contact_atoms_over_3.6_angstrom_from_the_semiconductors": 24, "structure_from_the_learned_potential": {"lattice_angstrom": [[4.858, 2.805, 0.0], [-3.239, 5.61, 0.0], [-1.127, 1.185, 40.188]], "species": ["Sb", "Sb", "Rh", "Rh", "Rh", "Rh", "Sb", "Sb", "Zn", "Zn", "Zn", "Zn", "O", "O", "O", "O", "Zn", "Zn", "Zn", "Zn", "O", "O", "O", "O", "Zn", "Zn", "Zn", "Zn", "O", "O", "O", "O", "Zn", "Zn", "Zn", "Zn", "O", "O", "O", "O", "Zn", "Zn", "Zn", "Zn", "O", "O", "O", "O", "Zn", "Zn", "Zn", "Zn", "O", "O", "O", "O", "Zn", "Zn", "Zn", "Zn", "O", "O", "O", "O", "Zn", "Zn", "Zn", "Zn", "O", "O", "O", "O", "Zn", "Zn", "Zn", "Zn", "O", "O", "O", "O", "Sb", "Sb", "Rh", "Rh", "Rh", "Rh", "Sb", "Sb", "Sb", "Sb", "Rh", "Rh", "Rh", "Rh", "Sb", "Sb", "Sb", "Sb", "Rh", "Rh", "Rh", "Rh", "Sb", "Sb"], "cartesian_positions_angstrom": [[4.67, 2.963, -15.192], [0.028, 5.395, -15.195], [2.478, 4.552, -15.14], [0.307, 2.703, -15.137], [-1.654, 5.832, -13.298], [0.967, 6.898, -13.296], [-1.39, 3.247, -13.15], [2.1, 2.811, -13.148], [1.651, 8.353, -10.979], [-0.047, 5.684, -10.974], [-1.583, 2.775, -10.56], [1.603, 2.865, -10.555], [1.597, 6.515, -10.134], [-1.667, 6.556, -10.132], [3.33, 3.699, -10.084], [0.001, 3.855, -10.084], [1.598, 6.553, -8.15], [-1.628, 6.532, -8.149], [0.001, 3.793, -8.089], [3.28, 3.725, -8.089], [1.62, 2.811, -7.54], [3.238, 5.618, -7.539], [-0.007, 5.647, -7.489], [-3.216, 5.596, -7.489], [-1.62, 2.808, -5.539], [-0.001, 5.622, -5.507], [0.007, -0.002, -5.506], [1.619, 2.808, -5.539], [1.628, 6.543, -4.904], [1.619, 0.949, -4.905], [3.237, 3.745, -4.92], [-0.0, 3.742, -4.92], [1.619, 6.545, -2.929], [1.619, 0.935, -2.929], [3.239, 3.74, -2.929], [0.0, 3.74, -2.929], [-1.619, 2.805, -2.296], [0.0, 5.61, -2.296], [0.0, 0.0, -2.296], [1.619, 2.805, -2.296], [-1.619, 2.805, -0.316], [0.0, 5.61, -0.316], [0.0, 0.0, -0.316], [1.619, 2.805, -0.316], [1.619, 6.545, 0.316], [1.619, 0.935, 0.316], [3.239, 3.74, 0.316], [0.0, 3.74, 0.316], [1.619, 6.545, 2.296], [1.619, 0.935, 2.296], [3.239, 3.74, 2.296], [0.0, 3.74, 2.296], [-1.619, 2.805, 2.929], [0.0, 5.61, 2.929], [0.0, 0.0, 2.929], [1.619, 2.805, 2.929], [-1.623, 2.795, 4.899], [-0.007, 5.606, 4.899], [-0.002, -0.003, 4.895], [1.619, 2.8, 4.895], [1.616, 6.543, 5.535], [1.613, 0.934, 5.549], [3.237, 3.73, 5.549], [-0.001, 3.734, 5.535], [1.605, 0.939, 7.51], [3.241, 3.715, 7.511], [-0.002, 3.726, 7.494], [1.612, 6.54, 7.494], [3.231, 5.592, 8.13], [-0.014, 5.603, 8.13], [1.617, 2.805, 8.19], [-3.234, 5.599, 8.19], [3.209, 5.64, 10.079], [0.024, 5.552, 10.08], [1.648, 8.327, 10.151], [1.566, 2.856, 10.151], [1.585, 6.491, 10.753], [-0.055, 3.72, 10.753], [3.285, 3.707, 10.784], [1.624, 0.975, 10.786], [3.336, 4.194, 12.843], [-1.168, 6.381, 12.844], [-0.811, 3.863, 12.958], [1.332, 5.763, 12.961], [3.057, 2.444, 14.709], [0.419, 1.402, 14.714], [0.879, 4.036, 14.884], [2.33, 7.134, 14.888], [-1.113, 6.601, 16.818], [3.553, 4.12, 16.82], [1.357, 5.695, 16.957], [-0.85, 3.906, 16.954], [0.454, 1.451, 18.867], [3.121, 2.444, 18.87], [0.936, 4.016, 18.952], [2.347, 7.191, 18.953], [-1.102, 6.59, 20.921], [3.551, 4.137, 20.92], [1.358, 5.719, 20.982], [-0.83, 3.898, 20.983], [0.465, 1.472, 22.946], [3.143, 2.446, 22.95], [0.95, 4.031, 23.01], [2.364, 7.197, 23.01]]}, "structure_relaxed_in_r2scan": {"lattice_angstrom": [[4.858, 2.805, 0.0], [-3.239, 5.61, 0.0], [-1.156, 1.175, 40.161]], "species": ["Sb", "Sb", "Rh", "Rh", "Rh", "Rh", "Sb", "Sb", "Zn", "Zn", "Zn", "Zn", "O", "O", "O", "O", "Zn", "Zn", "Zn", "Zn", "O", "O", "O", "O", "Zn", "Zn", "Zn", "Zn", "O", "O", "O", "O", "Zn", "Zn", "Zn", "Zn", "O", "O", "O", "O", "Zn", "Zn", "Zn", "Zn", "O", "O", "O", "O", "Zn", "Zn", "Zn", "Zn", "O", "O", "O", "O", "Zn", "Zn", "Zn", "Zn", "O", "O", "O", "O", "Zn", "Zn", "Zn", "Zn", "O", "O", "O", "O", "Zn", "Zn", "Zn", "Zn", "O", "O", "O", "O", "Sb", "Sb", "Rh", "Rh", "Rh", "Rh", "Sb", "Sb", "Sb", "Sb", "Rh", "Rh", "Rh", "Rh", "Sb", "Sb", "Sb", "Sb", "Rh", "Rh", "Rh", "Rh", "Sb", "Sb"], "cartesian_positions_angstrom": [[4.672, 2.972, -15.202], [0.043, 5.379, -15.202], [2.488, 4.527, -15.166], [0.298, 2.711, -15.166], [-1.626, 5.822, -13.304], [0.982, 6.914, -13.305], [-1.409, 3.224, -13.172], [2.08, 2.791, -13.172], [1.645, 8.334, -10.997], [-0.061, 5.681, -10.997], [-1.567, 2.765, -10.59], [1.606, 2.878, -10.59], [1.592, 6.498, -10.155], [-1.678, 6.552, -10.155], [3.339, 3.691, -10.074], [0.003, 3.859, -10.074], [1.591, 6.548, -8.187], [-1.634, 6.524, -8.187], [-0.002, 3.792, -8.104], [3.279, 3.718, -8.105], [1.615, 2.801, -7.531], [3.23, 5.614, -7.531], [-0.013, 5.648, -7.481], [-3.216, 5.585, -7.481], [-1.622, 2.807, -5.552], [-0.002, 5.622, -5.52], [0.007, -0.004, -5.52], [1.618, 2.805, -5.553], [1.626, 6.541, -4.892], [1.618, 0.946, -4.892], [3.237, 3.741, -4.907], [-0.002, 3.741, -4.907], [1.619, 6.545, -2.929], [1.619, 0.935, -2.929], [3.239, 3.74, -2.929], [0.0, 3.74, -2.929], [-1.619, 2.805, -2.296], [0.0, 5.61, -2.296], [0.0, 0.0, -2.296], [1.619, 2.805, -2.296], [-1.619, 2.805, -0.316], [0.0, 5.61, -0.316], [0.0, 0.0, -0.316], [1.619, 2.805, -0.316], [1.619, 6.545, 0.316], [1.619, 0.935, 0.316], [3.239, 3.74, 0.316], [0.0, 3.74, 0.316], [1.619, 6.545, 2.296], [1.619, 0.935, 2.296], [3.239, 3.74, 2.296], [0.0, 3.74, 2.296], [-1.619, 2.805, 2.929], [0.0, 5.61, 2.929], [0.0, 0.0, 2.929], [1.619, 2.805, 2.929], [-1.618, 2.8, 4.91], [-0.0, 5.608, 4.91], [0.005, -0.001, 4.902], [1.624, 2.804, 4.902], [1.622, 6.547, 5.532], [1.618, 0.938, 5.541], [3.244, 3.732, 5.541], [0.006, 3.735, 5.532], [1.613, 0.949, 7.519], [3.254, 3.717, 7.519], [0.012, 3.726, 7.51], [1.62, 6.552, 7.51], [3.238, 5.594, 8.102], [-0.008, 5.606, 8.102], [1.634, 2.809, 8.184], [-3.222, 5.609, 8.184], [3.217, 5.642, 10.073], [0.026, 5.559, 10.073], [1.672, 8.345, 10.171], [1.595, 2.869, 10.171], [1.592, 6.5, 10.7], [-0.043, 3.723, 10.699], [3.31, 3.734, 10.786], [1.659, 0.983, 10.787], [3.348, 4.192, 12.873], [-1.162, 6.393, 12.873], [-0.824, 3.868, 12.947], [1.33, 5.746, 12.947], [3.111, 2.428, 14.749], [0.432, 1.459, 14.75], [0.886, 4.038, 14.863], [2.333, 7.142, 14.863], [-1.148, 6.586, 16.824], [3.523, 4.104, 16.825], [1.306, 5.725, 16.902], [-0.854, 3.855, 16.901], [0.435, 1.452, 18.868], [3.109, 2.43, 18.868], [0.938, 4.01, 18.902], [2.338, 7.198, 18.902], [-1.133, 6.577, 20.917], [3.525, 4.118, 20.917], [1.321, 5.708, 20.896], [-0.859, 3.874, 20.896], [0.443, 1.461, 22.932], [3.122, 2.431, 22.932], [0.922, 4.021, 22.956], [2.339, 7.176, 22.956]]}}], "notes_on_the_results": {"notes": ["at electron barriers under 0.37 eV the Fermi level is inside r²SCAN's own conduction band, whose electrons may hold the barrier up", "the search could add or remove atoms at the chemical potentials given, as if from a reservoir, and the interface energy includes what that gained; had the two crystals been their only source, with pure elements left over, the same cells would give 1.54 J/m², or less if those elements reacted in turn"]}, "run_times": ["structure search with the learned potential PET-MAD, 2 runs (104 to 210 atoms): 472 to 939 s each on 16 vCPUs (AMD EPYC).", "r²SCAN relaxation in our DFT code, 2 runs (104 to 210 atoms): 206 to 702 s each on 16 vCPUs (Intel Xeon).", "r²SCAN single point in our DFT code (210 atoms): 1,818 s on 16 vCPUs (Intel Xeon).", "r²SCAN single point in our DFT code (104 atoms): 280 s on 16 vCPUs (Intel Xeon)."]}